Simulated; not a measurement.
{"formula": "Nb2SnC", "space_group": "P6_3/mmc", "property": "thermal expansion", "method": {"name": "the quasi-harmonic approximation to first order (Grüneisen's relation), by finite displacements in r²SCAN", "program": "The DFT code for the forces and stresses, with our own scripts for the phonons and their sums", "known_error": "In our test of r²SCAN on 24 metals, mostly elements, the mean coefficient near 300 K was typically 10% from the measured one, and nine in ten were within 27%, while along an axis r²SCAN and PBEsol differed by up to 7 × 10⁻⁶/K in seven metals, and by 17 in a layered one."}, "notes": ["The phonons are frozen waves at 4 special wavevectors, in supercells of up to 32 atoms, with the crystal pulled and pushed by up to 0.8%.", "The modes and the stiffness are kept as at 0 K, so above 300 K a real crystal's coefficient usually rises further than these do.", "The full quasi-harmonic approximation, which lets the crystal soften as it swells and here, as a simplification, takes each frequency as a straight line in the strain, is no surer than the first order.", "In our test, a finer set of wavevectors typically moved the Grüneisen parameter of a group of modes by under 0.1, but by up to 0.4, and its mean frequency by up to 6%.", "The listed modes are at the volume of 0 K, and their Grüneisen parameters are for pressure from all sides. A single mode's is less sure than a group's, above all at a low frequency.", "In a metal the axes are much less sure than their mean.", "Left out are defects, melting and other changes of phase, and any anharmonicity beyond the modes' shift with strain.", "A mean coefficient is over the directions, and at one temperature unless a range is named. The bulk moduli are Reuss's bound. Those at 0 and 300 K are the static lattice's at those temperatures' volumes, so they have only the softening that comes from swelling. The modes are grouped by frequency, and their Grüneisen parameters are weighted by heat capacity. Those, the thermal pressures and any compliances are at the volume of 0 K with zero-point motion, and the mean coefficient is the thermal pressure over three times the modulus there.", "Wavevectors q are in the reciprocal axes of the conventional cell.", "The values leave out spin–orbit coupling."], "structure": {"cell": {"a": 3.265, "c": 13.789}, "sites": [["Nb", "4f", "1/3", "2/3", 0.5824], ["Sn", "2c", "1/3", "2/3", 0.25], ["C", "2a", 0, 0, 0]], "relaxed_in": "r²SCAN", "starting_structure": "a calculated one from the Materials Project"}, "values": {"mean_linear_expansion_at_300_K_1e-6_per_K": 7.6, "expansion_by_axis_at_300_K_1e-6_per_K": {"a": 5.4, "b": 5.4, "c": 12.1}, "thermal_pressure_by_axis_at_300_K_MPa_per_K": {"a": 3.5, "b": 3.5, "c": 4.6}, "compliances_at_0_K_per_TPa": {"S11 + S12": 4.52, "S13": -2.27, "S33": 6.06}, "mean_linear_expansion_by_temperature_1e-6_per_K": {"100 K": 4.7, "200 K": 6.8, "300 K": 7.6, "400 K": 8.0, "500 K": 8.2, "700 K": 8.4, "1000 K": 8.6, "1300 K": 8.6}, "mean_linear_expansion_from_300_to_1000_K_1e-6_per_K": 8.3, "fully_quasi_harmonic_expansion_at_300_K_1e-6_per_K": 8.0, "mean_gruneisen_parameter_at_300_K": 1.7, "mean_frequency_by_third_of_the_modes_cm-1": {"lowest": 115, "middle": 185, "highest": 488}, "gruneisen_parameter_by_third_of_the_modes": {"lowest": 1.9, "middle": 1.8, "highest": 1.3}, "part_of_mean_expansion_by_third_of_the_modes_1e-6_per_K": {"lowest": 3.2, "middle": 3.0, "highest": 1.5}, "thermal_pressure_at_300_K_MPa_per_K": 3.8, "zero_point_swelling_percent_of_volume": 0.43, "volume_at_300_K_Å3_per_atom": 16.05, "density_at_300_K_g_per_cm3": 8.19, "static_bulk_modulus_GPa": 168, "bulk_modulus_at_0_K_GPa": 166, "bulk_modulus_at_300_K_GPa": 162, "heat_capacity_at_constant_pressure_at_300_K_J_per_K_mol_atoms": 21.8, "specific_heat_at_300_K_J_per_g_K": 0.275, "electrons_part_of_heat_capacity_J_per_K_mol_atoms": 0.3, "calculated_wavevectors": [{"at": "A", "percent_of_zone": 6.2, "modes_as_cm-1_and_gruneisen_parameter": [[42, 2.2], [42, 2.2], [42, 2.2], [42, 2.2], [67, 2.3], [67, 2.3], [96, 2.2], [96, 2.2], [96, 2.2], [96, 2.2], [179, 2.22], [179, 2.22], [187, 1.19], [187, 1.19], [187, 1.19], [187, 1.19], [255, 2.04], [255, 2.04], [530, 1.37], [530, 1.37], [616, 1.06], [616, 1.06], [616, 1.06], [616, 1.06]]}, {"at": "q = (1/4, 0, 1/2)", "percent_of_zone": 37.5, "modes_as_cm-1_and_gruneisen_parameter": [[78, 2.1], [78, 2.1], [88, 1.7], [88, 1.7], [121, 1.8], [121, 1.8], [126, 2.0], [126, 2.0], [150, 2.1], [150, 2.1], [170, 1.97], [170, 1.97], [186, 1.26], [186, 1.26], [202, 2.22], [202, 2.22], [249, 1.65], [249, 1.65], [541, 1.22], [541, 1.22], [584, 1.23], [584, 1.23], [598, 1.06], [598, 1.06]]}, {"at": "L", "percent_of_zone": 18.8, "modes_as_cm-1_and_gruneisen_parameter": [[92, 2.3], [92, 2.3], [130, 1.3], [130, 1.3], [143, 1.5], [143, 1.5], [165, 1.5], [165, 1.5], [175, 1.33], [175, 1.33], [179, 2.05], [179, 2.05], [190, 1.86], [190, 1.86], [216, 1.78], [216, 1.78], [235, 1.54], [235, 1.54], [542, 1.25], [542, 1.25], [580, 1.06], [580, 1.06], [588, 1.07], [588, 1.07]]}, {"at": "q = (1/4, 1/4, 1/2)", "percent_of_zone": 37.5, "modes_as_cm-1_and_gruneisen_parameter": [[103, 1.9], [103, 1.9], [127, 1.7], [127, 1.7], [137, 1.7], [137, 1.7], [156, 2.2], [156, 2.2], [170, 1.51], [170, 1.51], [173, 2.25], [173, 2.25], [206, 1.89], [206, 1.89], [208, 1.83], [208, 1.83], [238, 1.49], [238, 1.49], [536, 1.26], [536, 1.26], [576, 1.14], [576, 1.14], [578, 1.13], [578, 1.13]]}]}, "measured": ["The measured bulk modulus is 180 GPa, at room temperature, by x-ray diffraction under pressure, on a powder (Manoun et al., Solid State Communications, 2009).", "Measured: bulk modulus 180 GPa (MAX phase).", "Measured: density 8.4 g/cm³.", "Measured: density 8.4 g/cm³ (theoretical density from lattice parameters).", "Measured: linear thermal expansion coefficient 7.8 10⁻⁶/K (211 MAX phase, polycrystal, dilatometry).", "Measured: linear thermal expansion coefficient 6.6 10⁻⁶/K (powder, in the basal plane, 298 to 1073 K, high-temperature X-ray diffraction).", "Measured: linear thermal expansion coefficient 14.5 10⁻⁶/K (211 MAX phase, along c, high-temperature diffraction).", "Measured: linear thermal expansion coefficient 14.5 10⁻⁶/K (powder, along c, 298 to 1073 K, high-temperature X-ray diffraction).", "Measured: linear thermal expansion coefficient 9.3 10⁻⁶/K (average over a and c axes, high-temperature diffraction)."], "ground_state": {"method": "r²SCAN", "program": "dft", "energy_above_hull_meV_per_atom": 0, "magnetic_order": "none"}, "notes_on_the_results": {"notes": ["The wavevectors were chosen by the learned potentials PET-OMAD and PET-MAD, which give 7.7 and 6.9 × 10⁻⁶/K for the mean coefficient at 300 K, on structures that the potentials relaxed and DFT didn't. In our tests such a set typically missed a denser one's mean coefficient by 1%, and one time in ten by 4%, and an axis by three times as much.", "No mode at these wavevectors has a negative Grüneisen parameter.", "In DFT the crystal has no imaginary mode at the wavevectors that were calculated for these numbers, near the volume that zero-point motion gives it. The electrons are smeared by 0.25 eV, which can hide an instability that comes from states near the Fermi level. The crystal is stable throughout the zone in the learned potentials PET-OMAD, PET-MAD and PET-OMat, on structures that the potentials relaxed and DFT didn't.", "A separate calculation of its harmonic spectrum, by frozen waves, found no imaginary mode at its own wavevectors."]}, "run_times": {"this_property": ["The learned potential PET-OMAD, relaxation, and quasi-harmonic phonons in supercells (8-atom unit cell): 1.7 min on 4 vCPUs (AMD EPYC).", "The learned potential PET-MAD, relaxation, and quasi-harmonic phonons in supercells (8-atom unit cell): 2.7 min on 4 vCPUs (AMD EPYC).", "The learned potential PET-OMat, relaxation, and quasi-harmonic phonons in supercells (8-atom unit cell): 2.1 min on 4 vCPUs (AMD EPYC).", "r²SCAN single point, 8 runs (8 atoms, 900 k-points): 11 to 12 s each on 4 vCPUs (AMD EPYC), summing to 94 s.", "r²SCAN single point, 4 runs (8 atoms, 900 k-points): 10 to 16 s each on 4 vCPUs (AMD EPYC), summing to 53 s.", "r²SCAN single point, 52 runs: from 12 s (16 atoms, 100 k-points) to 53 s (32 atoms, 60 k-points) on 16 vCPUs, summing to 23 min.", "Together these used 6.8 vCPU-hours."]}}